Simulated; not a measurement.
{"material": "Pm-3m ZrIr₃(110) on Im-3m Ta(110)", "family": "joints between two conductors", "design": {"substrate": "Ta", "film": "ZrIr3", "fit": 1}, "method": "One abrupt interface between two stoichiometric slabs in vacuum, at 0 K, with the film strained to the substrate. Indices are on the axes of each space group's standard setting. Each crystal was relaxed beforehand in r²SCAN+rVV10 in VASP. The learned potential PET-MAD ranked its faces and endings, and with D3 chose the arrangement, and but for magnetic metals and some other magnets set the film's thinning and inner displacements and each slab's far face, which DFT holds as they are. r²SCAN+rVV10 in our DFT code (PAW, 480 eV, dipole correction) relaxed up to 6 Å on each side of the interface, and the same atoms of each slab alone, for up to three pairs of endings. The values are those of the pair with the highest work of separation less the cost of its two cuts, which is the potential's less what the bare slabs gain in DFT.", "check_against_measurements": {"summary": "The works were compared with published values for 30 pairs. The 6 pairs of solid elements, whose values rest on estimated surface energies, were 0.27 J/m² off (root mean square), but the 24 of a metal on a carbide, nitride or boride, mostly measured as liquid drops and then raised by 28% (the median by which the solid metals' calculated surface energies exceed their liquids' measured surface tensions), were 1.3 J/m² too high on average, and their differences hardly beat predicting none (1.15 against 1.26 J/m²). The work functions of 41 faces, nearly all of elements, were 0.31 eV off, and 0.11 eV too low on average. Works between other compounds, and the distance, are unchecked. About a fifth of the library was added after this comparison: most of its magnets, ordered alloys and semimetals, every crystal of over 24 atoms, and those with Pr, Nd or a noble gas.", "properties": {"work of separation": {"bar": "missed, with an error in a change of 1.18 J/m², against a bar of 0.45 and 1.44 for predicting no change", "least_change_taken_as_resolved": "1.45 J/m²"}, "contact potential": {"bar": "missed, with an error in a change of 0.41 eV, against a bar of 0.30 and 0.82 for predicting no change", "least_change_taken_as_resolved": "0.45 eV"}}}, "warnings": ["Nothing tests how far the two crystals would react in time, or whether this interface could be grown. Other faces, endings or oxygen contents can give very different values."], "substrate": {"formula": "Ta", "space_group": "Im-3m", "lattice_lengths_A": [3.294, 3.294, 3.294], "face": "(110)", "cells_in_the_ending": 1, "outer_planes_before_relaxing": "Ta, Ta at 2.3 Å", "bare_work_function_eV": 4.94}, "film": {"formula": "ZrIr3", "space_group": "Pm-3m", "lattice_lengths_A": [3.943, 3.943, 3.943], "face": "(110)", "cells_in_the_ending": 1, "outer_planes_before_relaxing": "Ir₂, ZrIr at 1.4 Å, Ir₂ at 2.8 Å", "on_the_relaxed_bare_face": "each element's outermost atom lies at a depth of 0.0 Å for Ir and 1.2 Å for Zr", "note": "The lattice lengths are the unstrained crystal's, and the bare levels the strained film's.", "bare_work_function_eV": 4.73}, "fit": "2 cells of ZrIr₃(110) on 6 of Ta(110), with [1-10] along [1-1-1], in 46.0 Å² and 70 atoms; the film is strained by +2.3% and +2.3% in the plane and −0.9% along its normal", "values": {"work_of_separation_J_per_m2": 6.05, "shortest_distance_across_A": 2.51, "contact_potential_eV": -0.22}, "standard_errors": {}, "definitions": {"work_of_separation_J_per_m2": "The energy to part the interface into two relaxed slabs, with the film still strained.", "shortest_distance_across_A": "The shortest distance between an atom of the substrate and one of the film.", "contact_potential_eV": "The film's work function less the substrate's, on the bare faces that join."}, "search": ["the learned potential PET-MAD, with D3's dispersion, relaxed 32 placings of 2 pairs of endings, and has a work of separation of 6.25 J/m² for this one", "ZrIr₃ ends, before relaxing and in one cell of its face, in Ir₂, ZrIr at 1.4 Å, Ir₂ at 2.8 Å"], "other_endings": [], "bonding": "shortest distance across 2.51 Å (Ir–Ta, the film's atom first); contacts within 1.17 times their covalent radii and 0.7 Å of both atoms' shortest: Ir–Ta 30.4 per nm² at 2.51–3.34 Å", "structure": {"cell_A": [[-5.705, 0.0, 0.0], [0.0, -8.069, 0.0], [0.0, 0.0, 38.4]], "symbols": "Ta Ta Ta Ta Ta Ta Ta Ta Ta Ta Ta Ta Ta Ta Ta Ta Ta Ta Ta Ta Ta Ta Ta Ta Ta Ta Ta Ta Ta Ta Zr Ir Ir Ir Zr Ir Ir Ir Zr Ir Ir Ir Zr Ir Ir Ir Zr Ir Ir Ir Zr Ir Ir Ir Zr Ir Ir Ir Zr Ir Ir Ir Zr Ir Ir Ir Zr Ir Ir Ir", "substrate_atoms": 30, "positions_from_the_learned_potential_A": [[-3.8, -5.38, 7.47], [-2.85, -4.04, 9.68], [-3.8, -5.38, 12.04], [-2.8, -4.0, 14.39], [-3.63, -5.41, 16.61], [-4.75, -2.69, 7.47], [-3.8, -1.35, 9.68], [-4.75, -2.69, 12.04], [-3.85, -1.39, 14.38], [-4.74, -2.7, 16.84], [-0.95, -5.38, 7.47], [-5.71, -4.04, 9.68], [-0.95, -5.38, 12.04], [-5.65, -4.0, 14.39], [-0.78, -5.37, 16.65], [-1.9, -2.69, 7.47], [-0.95, -1.35, 9.68], [-1.9, -2.69, 12.04], [-1.0, -1.38, 14.39], [-1.9, -2.7, 16.84], [-2.85, -0.0, 7.47], [-1.9, -6.72, 9.68], [-2.85, -0.0, 12.04], [-1.9, -6.72, 14.38], [-3.01, -8.06, 16.6], [-5.7, -0.0, 7.47], [-4.75, -6.72, 9.68], [-0.0, -8.07, 12.04], [-4.75, -6.73, 14.38], [-0.16, -0.02, 16.64], [-0.48, -2.69, 30.93], [-3.33, -2.69, 30.86], [-1.89, -4.71, 29.71], [-4.76, -4.71, 29.72], [-3.33, -2.69, 28.24], [-0.47, -2.69, 28.3], [-4.76, -4.71, 26.9], [-1.89, -4.71, 26.9], [-0.48, -2.69, 25.51], [-3.33, -2.69, 25.51], [-1.9, -4.7, 24.13], [-4.76, -4.71, 24.13], [-3.33, -2.69, 22.73], [-0.48, -2.69, 22.77], [-4.75, -4.72, 21.39], [-1.89, -4.71, 21.39], [-0.48, -2.69, 20.07], [-3.32, -2.69, 19.94], [-2.12, -4.7, 18.68], [-4.88, -4.64, 18.66], [-0.48, -6.72, 30.93], [-3.33, -6.72, 30.86], [-1.89, -0.67, 29.71], [-4.76, -0.67, 29.72], [-3.33, -6.72, 28.24], [-0.47, -6.72, 28.3], [-4.76, -0.67, 26.9], [-1.89, -0.67, 26.9], [-0.48, -6.72, 25.51], [-3.33, -6.72, 25.51], [-1.9, -0.67, 24.13], [-4.76, -0.67, 24.13], [-3.33, -6.72, 22.74], [-0.48, -6.72, 22.74], [-4.77, -0.67, 21.39], [-1.91, -0.66, 21.39], [-0.48, -6.72, 19.99], [-3.33, -6.72, 19.95], [-1.77, -0.74, 18.66], [-4.53, -0.68, 18.68]], "relaxed_positions_A": [[-3.8, -5.38, 7.47], [-2.85, -4.04, 9.68], [-3.8, -5.38, 12.04], [-2.8, -3.99, 14.36], [-3.61, -5.39, 16.58], [-4.75, -2.69, 7.47], [-3.8, -1.35, 9.68], [-4.75, -2.69, 12.04], [-3.85, -1.39, 14.36], [-4.75, -2.69, 16.87], [-0.95, -5.38, 7.47], [-5.71, -4.04, 9.68], [-0.95, -5.38, 12.04], [-5.65, -3.99, 14.37], [-0.77, -5.34, 16.66], [-1.9, -2.69, 7.47], [-0.95, -1.35, 9.68], [-1.9, -2.69, 12.04], [-1.0, -1.39, 14.37], [-1.9, -2.69, 16.87], [-2.85, -0.0, 7.47], [-1.9, -6.72, 9.68], [-2.85, 0.0, 12.04], [-1.9, -6.72, 14.35], [-3.04, -8.06, 16.58], [-5.7, -0.0, 7.47], [-4.75, -6.72, 9.68], [0.0, -8.07, 12.04], [-4.76, -6.73, 14.35], [-0.18, -0.04, 16.66], [-0.48, -2.69, 30.92], [-3.33, -2.69, 30.85], [-1.89, -4.71, 29.71], [-4.76, -4.71, 29.71], [-3.33, -2.69, 28.23], [-0.47, -2.69, 28.29], [-4.76, -4.71, 26.9], [-1.89, -4.71, 26.9], [-0.48, -2.69, 25.51], [-3.33, -2.69, 25.51], [-1.9, -4.7, 24.13], [-4.75, -4.71, 24.13], [-3.33, -2.69, 22.74], [-0.48, -2.69, 22.76], [-4.74, -4.72, 21.38], [-1.88, -4.71, 21.39], [-0.48, -2.69, 20.06], [-3.33, -2.69, 19.9], [-2.1, -4.71, 18.69], [-4.87, -4.66, 18.66], [-0.48, -6.72, 30.92], [-3.33, -6.72, 30.85], [-1.89, -0.67, 29.71], [-4.76, -0.67, 29.71], [-3.33, -6.72, 28.23], [-0.47, -6.72, 28.29], [-4.76, -0.67, 26.9], [-1.89, -0.67, 26.9], [-0.48, -6.72, 25.51], [-3.33, -6.72, 25.51], [-1.9, -0.67, 24.13], [-4.75, -0.67, 24.13], [-3.33, -6.72, 22.74], [-0.48, -6.72, 22.75], [-4.77, -0.67, 21.39], [-1.92, -0.66, 21.38], [-0.48, -6.72, 20.01], [-3.33, -6.72, 19.92], [-1.78, -0.72, 18.66], [-4.55, -0.67, 18.69]], "largest_force_eV_per_A": 0.029}, "run_times": ["structure search with the learned potential PET-MAD and D3 (70 atoms): 151 s on 16 vCPUs (AMD EPYC).", "r²SCAN+rVV10 relaxation of a slab in our DFT code, 3 runs (30 to 70 atoms): 38 to 145 s each on 16 vCPUs (AMD EPYC).", "r²SCAN+rVV10 single point of a slab in our DFT code, 3 runs (30 to 70 atoms): 35 to 144 s each on 16 vCPUs (AMD EPYC, Intel Xeon)."]}